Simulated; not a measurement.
{"series": "Loss of cod from Co(cod)Z as a neutral molecule, in the gas", "what_changes": "the ligand Z, which stays", "about": "These values are gathered from the members' own records, and the series may have further members that aren't given here. A pair of members is compared in the methods that have both. The methods disagree on it if two put it in opposite orders, each by more than any stated margin, and it's otherwise too close to tell if one is within that margin. Signs are counted likewise. A percentage is null where the mean size is within the margin. Agreement between methods doesn't show that they're right.", "quantities": [{"quantity": "the reaction's enthalpy at 298 K, in kJ/mol", "methods_and_checks": ["Single points, in Gaussian bases, on PBE0-D3(BJ) structures, with shared vibrational and spin–orbit terms. CCSD(T) is in a triple-zeta basis, with MP2's correction to quadruple zeta. A member may never have been made. The check that follows covers only the members that are marked as within it. On 25 measured binding enthalpies of neutral ligands (mostly CO on transition metals, and amines and ethers on group 13), ωB97M-V is off by a mean of 13 kJ/mol (12%), and misses the marks that were set beforehand."], "members": [{"member": "CoCp(cod) (Z = Cp)", "note": "ωB97M-V's reaction energy is 97 kJ/mol below CCSD(T)'s 337 (both electronic), so the main value is unsure. The DFT code warned of CoCp in CCSD(T) (reference not lowest), so that method's value is less sure. Its own record has more doubts.", "ωB97M-V": 228.4, "PBE0-D3(BJ)": 241.3, "r²SCAN-D4": 326.7, "ωB97M(2)": 438.5, "CCSD(T)": 325.0}, {"member": "Co(MeCp)(cod) (Z = MeCp, methylcyclopentadienyl)", "note": "ωB97M-V's reaction energy is 98 kJ/mol below CCSD(T)'s 347 (both electronic), so the main value is unsure. The DFT code warned of Co(MeCp) in CCSD(T) (reference not lowest), so that method's value is less sure. Its own record has more doubts.", "ωB97M-V": 239.8, "PBE0-D3(BJ)": 252.0, "r²SCAN-D4": 336.2, "ωB97M(2)": 454.2, "CCSD(T)": 337.4}, {"member": "Co(acac)(cod) (Z = acac, acetylacetonato)", "note": "Without the double hybrid the functionals' values of the reaction energy still span 51 kJ/mol, and no CCSD(T) decides between them. The methods disagree on the spin of Co(acac)(cod): the singlet is lower in r²SCAN-D4 and ωB97M(2). Every value is for the triplet.", "ωB97M-V": 194.6, "PBE0-D3(BJ)": 208.0, "r²SCAN-D4": 246.1, "ωB97M(2)": 236.0}], "agreement": {"margin": 4.0, "all methods": {"on_each_member's_sign": {"agree": 3, "disagree": 0}, "on_each_pair's_order": {"agree": 3, "disagree": 0}}, "PBE0-D3(BJ) against ωB97M-V": {"on_each_member's_sign": {"agree": 3, "disagree": 0}, "on_each_pair's_order": {"agree": 3, "disagree": 0}, "mean_difference": 12.8, "mean_absolute_difference_as_percent_of_the_mean_size": 5.8, "mean_absolute_difference_in_changes_between_members_as_percent_of_their_mean_size": 2.7}, "r²SCAN-D4 against ωB97M-V": {"on_each_member's_sign": {"agree": 3, "disagree": 0}, "on_each_pair's_order": {"agree": 3, "disagree": 0}, "mean_difference": 82.1, "mean_absolute_difference_as_percent_of_the_mean_size": 37.1, "mean_absolute_difference_in_changes_between_members_as_percent_of_their_mean_size": 103.5}, "ωB97M(2) against ωB97M-V": {"on_each_member's_sign": {"agree": 3, "disagree": 0}, "on_each_pair's_order": {"agree": 3, "disagree": 0}, "mean_difference": 155.0, "mean_absolute_difference_as_percent_of_the_mean_size": 70.3, "mean_absolute_difference_in_changes_between_members_as_percent_of_their_mean_size": 382.7}, "CCSD(T) against ωB97M-V": {"on_each_member's_sign": {"agree": 2, "disagree": 0}, "on_each_pair's_order": {"agree": 1, "disagree": 0}, "mean_difference": 97.1, "mean_absolute_difference_as_percent_of_the_mean_size": 41.5, "mean_absolute_difference_in_changes_between_members_as_percent_of_their_mean_size": 8.8}}}]}